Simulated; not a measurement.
{"formula": "K3TlNp2O9", "space_group": "P-3m1", "property": "refractive index and optical absorption", "method": {"name": "r²SCAN by independent particles, moved to HSE06's gap, without excitons, local fields, phonons or spin–orbit coupling", "program": "dft", "known_error": "We have no test on magnets, and in our tests on 54 other crystals with direct gaps over 1.2 eV, it missed the refractive index measured below the gap by 3% on average."}, "notes": ["In a magnet one shift for all transitions is crude, and those within an ion's own shell, which colour many such crystals, are missing. With Tl and Np, spin–orbit coupling could lower the edge by anything from almost nothing to about 1.2 eV, and no value from this spectrum is corrected for that. If p, d or f levels of Tl and Np form a band edge, spin–orbit coupling mixes them, which can brighten a weak or forbidden transition, though not one that parity forbids. r²SCAN misplaces the f levels of Np, so the transitions from or to them are unreliable.", "Spin–orbit coupling, which is left out, splits a partly filled f shell, and may change the gap and this spectrum markedly.", "The onsets share the error of HSE06's gap. We have no test on such magnets, and in our tests on four magnetic dioxides of actinides HSE06 missed the measured gap by 0.3 eV on average.", "The remaining notes are on the crystal's structure and ground state.", "A partly filled 5f shell has several states in r²SCAN, and a calculation can end in one that is up to 0.1 eV per atom above the lowest, with another gap and another ranking of the magnetic orders.", "The ground state's moments on neptunium are the spins alone, without the orbital moments that spin–orbit coupling brings. The real moments on neptunium, and their order, may be quite different, or they may vanish.", "r²SCAN puts the filled 5f levels of neptunium too high and the empty ones too low, so the real gap may be much wider than r²SCAN's, as it was by 1.5 to 2 eV in our tests of three dioxides.", "With spin–orbit coupling a gap in r²SCAN is usually too narrow, so it needn't be nearer the real one than the gap without.", "r²SCAN can choose the wrong magnetic order, or give one to a crystal that really has none."], "values": {"refractive_index_at_long_wavelengths": 2.14, "electronic_permittivity": 4.56, "refractive_index_at_589_nm": 2.22, "birefringence_at_long_wavelengths": 0.003, "birefringence_at_589_nm": 0.003, "abbe_number": 18, "onset_of_direct_absorption_at_1_per_μm_eV": 3.94, "onset_above_band_gap_eV": 1.05, "onset_of_direct_absorption_at_10_per_μm_eV": 4.23, "direct_absorption_at_589_nm_per_μm": 0, "efficiency_of_an_ideal_solar_cell_0.5_μm_thick_by_direct_absorption_percent": 0.1}, "structure": {"cell": {"a": 6.001, "c": 7.379}, "sites": [["K", "1a", 0, 0, 0], ["K", "2d", "1/3", "2/3", 0.3422], ["Tl", "1b", 0, 0, 0.5], ["Np", "2d", "1/3", "2/3", 0.8329], ["O", "3e", 0.5, 0, 0], ["O", "6i", 0.1748, 0.8252, 0.6789]], "relaxed_in": "r²SCAN", "starting_structure": "a calculated one from the Alexandria database"}, "ground_state": {"method": "r²SCAN", "program": "dft", "energy_above_hull_meV_per_atom": 24, "magnetic_order": "antiferromagnetic"}, "notes_on_the_results": {"notes": ["Every transition is moved up by 1.60 eV, which makes the least direct gap 3.28 eV, as in HSE06. The band gap in HSE06 is 2.90 eV, and without phonons nothing is absorbed between the two.", "The transition across r²SCAN's least direct gap, at Γ, is forbidden or nearly so: its Kane energy 2|p|²/m is under 0.01 eV. The first transition at that point whose mean Kane energy is 1 eV or more lies 1.22 eV higher.", "Direct absorption that is under 1 per μm, but can still matter in a thick piece, begins at the least direct gap of 3.28 eV.", "The polarisations' onsets lie close together: their spread, from where one reaches 1 per μm to where all do, is 0.08 eV.", "Up to 10 eV, the mean ε₂, smoothed by 0.1 eV, has peaks of 5.7 at 4.7 eV and 6.2 at 6.4 eV.", "Sunlight (AM1.5G) offers 2.5 mA/cm² above the band gap of 2.90 eV, of which a film 500 nm thick on a mirror, with no reflection at its front, absorbs 0.0 by direct transitions. With only the radiative loss of a perfect absorber with that gap, a film's efficiency would be 0.1%. With so indirect a gap a real film also absorbs with a phonon's help, as silicon does, and could be far more efficient."]}, "run_times": {"this_property": ["HSE06 single point with band energies, 2 runs (15 atoms, 36 k-points, bands at 3 k-points, spin-polarised): 97 s to 2.5 min each on 16 vCPUs (Intel Xeon).", "PBEsol+U single point, 2 runs (15 atoms, 18 k-points, spin-polarised): 22 to 24 s each on 4 vCPUs (Intel Xeon).", "PBEsol+U search for the lowest filling of the orbitals (15 atoms, 18 k-points, spin-polarised, light settings): 19 s on 4 vCPUs (Intel Xeon).", "r²SCAN single point with independent-particle optics, 2 runs (15 atoms, 144 k-points, spin-polarised): 3.0 min (1 k-point for the optics, 47 empty bands) and 41 min (73 empty bands, k·p interpolation between the k-points) on 4 vCPUs (Intel Xeon).", "Together these used 4.1 vCPU-hours."]}}